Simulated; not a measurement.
{"material": "Pm-3m ScPd₃(100) on Pnma NiGe(001)", "family": "joints between two conductors", "design": {"substrate": "NiGe", "film": "ScPd3", "fit": 1}, "method": "One abrupt interface between two stoichiometric slabs in vacuum, at 0 K, with the film strained to the substrate. Indices are on the axes of each space group's standard setting. Each crystal was relaxed beforehand in r²SCAN+rVV10 in VASP. The learned potential PET-MAD ranked its faces and endings, and with D3 chose the arrangement, and but for magnetic metals and some other magnets set the film's thinning and inner displacements and each slab's far face, which DFT holds as they are. r²SCAN+rVV10 in our DFT code (PAW, 480 eV, dipole correction) relaxed up to 6 Å on each side of the interface, and the same atoms of each slab alone, for up to three pairs of endings. The values are those of the pair with the highest work of separation less the cost of its two cuts, which is the potential's less what the bare slabs gain in DFT.", "check_against_measurements": {"summary": "The works were compared with published values for 30 pairs. The 6 pairs of solid elements, whose values rest on estimated surface energies, were 0.27 J/m² off (root mean square), but the 24 of a metal on a carbide, nitride or boride, mostly measured as liquid drops and then raised by 28% (the median by which the solid metals' calculated surface energies exceed their liquids' measured surface tensions), were 1.3 J/m² too high on average, and their differences hardly beat predicting none (1.15 against 1.26 J/m²). The work functions of 41 faces, nearly all of elements, were 0.31 eV off, and 0.11 eV too low on average. Works between other compounds, and the distance, are unchecked. About a fifth of the library was added after this comparison: most of its magnets, ordered alloys and semimetals, every crystal of over 24 atoms, and those with Pr, Nd or a noble gas.", "properties": {"work of separation": {"bar": "missed, with an error in a change of 1.18 J/m², against a bar of 0.45 and 1.44 for predicting no change", "least_change_taken_as_resolved": "1.45 J/m²"}, "contact potential": {"bar": "missed, with an error in a change of 0.41 eV, against a bar of 0.30 and 0.82 for predicting no change", "least_change_taken_as_resolved": "0.45 eV"}}}, "warnings": ["Nothing tests how far the two crystals would react in time, or whether this interface could be grown. Other faces, endings or oxygen contents can give very different values."], "substrate": {"formula": "NiGe", "space_group": "Pnma", "lattice_lengths_A": [5.315, 3.426, 5.777], "face": "(001)", "cells_in_the_ending": 1, "outer_planes_before_relaxing": "Ge, Ni at 0.6 Å, Ni at 1.3 Å, Ge at 1.9 Å", "on_the_relaxed_bare_face": "each element's outermost atom lies at a depth of 0.0 Å for Ge and 0.8 Å for Ni", "bare_work_function_eV": 4.57}, "film": {"formula": "ScPd3", "space_group": "Pm-3m", "lattice_lengths_A": [3.966, 3.966, 3.966], "face": "(100)", "cells_in_the_ending": 1, "outer_planes_before_relaxing": "Pd₂, ScPd at 2.0 Å", "on_the_relaxed_bare_face": "each element's outermost atom lies at a depth of 0.0 Å for Pd and 2.0 Å for Sc", "note": "The lattice lengths are the unstrained crystal's, and the bare levels the strained film's.", "bare_work_function_eV": 4.8}, "fit": "6 cells of ScPd₃(100) on 5 of NiGe(001), with [012] along [120], in 91.0 Å² and 152 atoms; the film is strained by −0.1% and −3.4% in the plane and +2.1% along its normal", "values": {"work_of_separation_J_per_m2": 3.04, "shortest_distance_across_A": 2.32, "contact_potential_eV": 0.23}, "standard_errors": {}, "definitions": {"work_of_separation_J_per_m2": "The energy to part the interface into two relaxed slabs, with the film still strained.", "shortest_distance_across_A": "The shortest distance between an atom of the substrate and one of the film.", "contact_potential_eV": "The film's work function less the substrate's, on the bare faces that join."}, "search": ["the learned potential PET-MAD, with D3's dispersion, relaxed 32 placings of 2 pairs of endings, and has a work of separation of 3.12 J/m² for this one", "NiGe ends, before relaxing and in one cell of its face, in Ge, Ni at 0.6 Å, Ni at 1.3 Å, Ge at 1.9 Å", "ScPd₃ ends, before relaxing and in one cell of its face, in Pd₂, ScPd at 2.0 Å"], "other_endings": ["in the same DFT with ScPd₃ ending in ScPd, Pd₂ at 2.0 Å, which ranks 0.25 J/m² behind: contact potential −0.32 eV and work of separation 2.80 J/m², with a bare work function of 4.25 eV for ScPd₃ and Pd–Ge nearest across (its joined cell's furthest atom, of Ge, moved 0.68 Å)"], "bonding": "shortest distance across 2.32 Å (Pd–Ge, the film's atom first); contacts within 1.17 times their covalent radii and 0.7 Å of both atoms' shortest: Pd–Ge 18.7 per nm² at 2.32–2.89 Å, Pd–Ni 17.6 per nm² at 2.56–3.07 Å", "structure": {"cell_A": [[-6.851, 5.315, 0.0], [-3.426, -10.63, 0.0], [0.0, 0.0, 35.84]], "symbols": "Ge Ni Ni Ge Ge Ni Ni Ge Ge Ni Ni Ge Ge Ni Ni Ge Ge Ni Ni Ge Ge Ni Ni Ge Ge Ni Ni Ge Ge Ni Ni Ge Ge Ni Ni Ge Ge Ni Ni Ge Ge Ni Ni Ge Ge Ni Ni Ge Ge Ni Ni Ge Ge Ni Ni Ge Ge Ni Ni Ge Ge Ni Ni Ge Ge Ni Ni Ge Ge Ni Ni Ge Ge Ni Ni Ge Ge Ni Ni Ge Sc Pd Pd Pd Sc Pd Pd Pd Sc Pd Pd Pd Sc Pd Pd Pd Sc Pd Pd Pd Sc Pd Pd Pd Sc Pd Pd Pd Sc Pd Pd Pd Sc Pd Pd Pd Sc Pd Pd Pd Sc Pd Pd Pd Sc Pd Pd Pd Sc Pd Pd Pd Sc Pd Pd Pd Sc Pd Pd Pd Sc Pd Pd Pd Sc Pd Pd Pd Sc Pd Pd Pd", "substrate_atoms": 80, "positions_from_the_learned_potential_A": [[-5.99, -3.7, 6.89], [-4.28, -5.19, 7.44], [-4.28, -2.6, 8.02], [-5.99, -1.03, 8.54], [-4.28, -4.26, 9.65], [-5.99, -2.67, 10.22], [-5.99, -0.03, 10.87], [-4.28, -1.64, 11.5], [-6.01, -3.67, 12.49], [-4.33, -5.27, 13.14], [-4.36, -2.63, 13.81], [-6.05, -1.04, 14.49], [-4.39, -4.34, 15.51], [-5.8, -2.62, 16.26], [-6.46, 0.02, 16.64], [-4.44, -0.89, 17.27], [-5.99, 1.62, 6.89], [-4.28, 0.12, 7.44], [-4.28, 2.71, 8.02], [-5.99, 4.29, 8.54], [-4.28, 1.05, 9.65], [-5.99, 2.65, 10.22], [-9.42, -5.35, 10.87], [-7.71, -6.95, 11.5], [-5.97, 1.61, 12.48], [-4.31, 0.01, 13.16], [-4.27, 2.67, 13.74], [-5.92, 4.3, 14.4], [-4.28, 1.03, 15.41], [-6.02, 2.56, 15.9], [-9.18, -5.45, 16.74], [-4.17, 3.15, 17.12], [-2.56, -3.7, 6.89], [-7.71, 0.12, 7.44], [-0.85, -2.6, 8.02], [-2.57, -1.03, 8.54], [-7.7, 1.05, 9.65], [-2.57, -2.67, 10.22], [-2.57, -0.03, 10.87], [-0.86, -1.64, 11.5], [-2.6, -3.68, 12.51], [-7.71, 0.05, 13.1], [-7.66, 2.73, 13.66], [-2.59, -1.13, 14.39], [-7.91, 1.27, 15.36], [-2.99, -2.6, 16.25], [-2.46, -0.03, 16.48], [-0.9, -1.67, 17.03], [-2.56, 1.62, 6.89], [-0.85, 0.12, 7.44], [-4.28, -7.92, 8.02], [-5.99, -6.34, 8.54], [-4.28, -9.58, 9.65], [-5.99, -7.98, 10.22], [-5.99, -5.35, 10.87], [-4.28, -6.95, 11.5], [-2.55, 1.6, 12.51], [-0.85, 0.0, 13.14], [-4.24, -7.98, 13.75], [-5.97, -6.39, 14.43], [-4.1, -9.73, 15.4], [-5.66, -8.08, 16.01], [-6.19, -5.53, 16.68], [-4.14, -6.73, 17.31], [-9.42, -3.7, 6.89], [-7.71, -5.19, 7.44], [-7.7, -2.6, 8.02], [-2.57, -6.34, 8.54], [-7.7, -4.26, 9.65], [-9.42, -2.67, 10.22], [-2.57, -5.35, 10.87], [-7.71, -1.64, 11.5], [-9.41, -3.72, 12.49], [-7.65, -5.29, 13.13], [-7.73, -2.63, 13.77], [-2.58, -6.3, 14.35], [-7.66, -4.18, 15.51], [-2.71, -7.98, 15.92], [-2.48, -5.3, 16.55], [-7.86, -1.88, 17.25], [-4.7, -0.45, 28.95], [-7.27, 0.44, 28.92], [-5.56, 1.33, 26.97], [-6.41, -1.33, 26.97], [-4.7, -0.45, 24.92], [-7.27, 0.44, 24.94], [-5.55, 1.33, 22.95], [-6.4, -1.33, 22.92], [-4.64, -0.42, 20.94], [-7.21, 0.45, 20.91], [-5.45, 1.47, 18.69], [-6.26, -1.27, 18.97], [-6.41, -5.76, 28.95], [-8.98, -4.88, 28.92], [-7.27, -3.99, 26.97], [-8.13, -6.65, 26.97], [-6.41, -5.76, 24.92], [-8.98, -4.87, 24.94], [-7.26, -3.98, 22.94], [-8.14, -6.62, 22.91], [-6.38, -5.71, 20.91], [-9.01, -4.76, 20.95], [-7.25, -3.92, 18.62], [-8.19, -6.44, 19.12], [-8.12, -2.22, 28.95], [-3.85, -6.65, 28.92], [-2.13, -5.76, 26.97], [-2.99, -8.42, 26.97], [-8.12, -2.22, 24.92], [-3.84, -6.65, 24.94], [-2.12, -5.78, 22.9], [-3.0, -8.4, 22.96], [-8.12, -2.26, 20.88], [-3.88, -6.7, 20.89], [-2.11, -5.82, 19.02], [-3.01, -8.48, 18.72], [-2.99, -3.99, 28.95], [-5.56, -3.1, 28.92], [-3.84, -2.22, 26.97], [-4.7, -4.87, 26.97], [-2.99, -3.99, 24.92], [-5.56, -3.1, 24.94], [-3.84, -2.23, 22.93], [-4.7, -4.89, 22.93], [-2.96, -4.04, 20.99], [-5.56, -3.12, 20.9], [-3.73, -2.38, 18.97], [-4.69, -4.87, 18.84], [-6.41, 3.1, 28.95], [-2.13, -1.33, 28.92], [-0.42, -0.45, 26.97], [-1.27, -3.1, 26.97], [-6.41, 3.1, 24.92], [-2.13, -1.33, 24.94], [-0.42, -0.44, 22.93], [-1.27, -3.11, 22.95], [-6.45, 3.06, 20.89], [-2.11, -1.37, 20.94], [-0.45, -0.4, 18.98], [-1.23, -3.3, 18.77], [-4.7, -9.31, 28.95], [-3.85, 2.21, 28.92], [-5.56, -7.53, 26.97], [-2.99, 0.44, 26.97], [-4.7, -9.31, 24.92], [-3.84, 2.21, 24.94], [-5.58, -7.53, 22.93], [-2.99, 0.43, 22.94], [-4.73, -9.28, 20.95], [-3.89, 2.22, 20.95], [-5.72, -7.61, 18.86], [-3.0, 0.42, 18.96]], "relaxed_positions_A": [[-5.99, -3.7, 6.89], [-4.28, -5.19, 7.44], [-4.28, -2.6, 8.02], [-5.99, -1.03, 8.54], [-4.28, -4.26, 9.65], [-5.99, -2.67, 10.22], [-5.99, -0.03, 10.87], [-4.28, -1.64, 11.5], [-6.01, -3.66, 12.49], [-4.32, -5.28, 13.14], [-4.33, -2.64, 13.82], [-6.05, -1.06, 14.52], [-4.37, -4.35, 15.53], [-5.79, -2.62, 16.31], [-6.44, 0.02, 16.63], [-4.44, -0.88, 17.32], [-5.99, 1.62, 6.89], [-4.28, 0.12, 7.44], [-4.28, 2.71, 8.02], [-5.99, 4.29, 8.54], [-4.28, 1.05, 9.65], [-5.99, 2.65, 10.22], [-9.42, -5.35, 10.87], [-7.71, -6.95, 11.5], [-5.96, 1.63, 12.47], [-4.32, -0.01, 13.17], [-4.25, 2.68, 13.74], [-5.91, 4.32, 14.41], [-4.3, 1.04, 15.42], [-6.01, 2.59, 15.9], [-9.21, -5.45, 16.74], [-4.16, 3.13, 17.15], [-2.56, -3.7, 6.89], [-7.71, 0.12, 7.44], [-0.85, -2.6, 8.02], [-2.57, -1.03, 8.54], [-7.7, 1.05, 9.65], [-2.57, -2.67, 10.22], [-2.57, -0.03, 10.87], [-0.86, -1.64, 11.5], [-2.59, -3.68, 12.52], [-7.67, 0.03, 13.11], [-7.65, 2.74, 13.67], [-2.58, -1.12, 14.4], [-7.89, 1.29, 15.38], [-2.97, -2.59, 16.23], [-2.46, -0.02, 16.49], [-0.9, -1.67, 17.06], [-2.56, 1.62, 6.89], [-0.85, 0.12, 7.44], [-4.28, -7.92, 8.02], [-5.99, -6.34, 8.54], [-4.28, -9.58, 9.65], [-5.99, -7.98, 10.22], [-5.99, -5.35, 10.87], [-4.28, -6.95, 11.5], [-2.55, 1.61, 12.51], [-0.85, 0.0, 13.14], [-4.25, -7.97, 13.76], [-5.96, -6.38, 14.46], [-4.1, -9.73, 15.4], [-5.64, -8.07, 16.03], [-6.16, -5.53, 16.7], [-4.12, -6.71, 17.37], [-9.42, -3.7, 6.89], [-7.71, -5.19, 7.44], [-7.7, -2.6, 8.02], [-2.57, -6.34, 8.54], [-7.7, -4.26, 9.65], [-9.42, -2.67, 10.22], [-2.57, -5.35, 10.87], [-7.71, -1.64, 11.5], [-9.4, -3.72, 12.49], [-7.63, -5.3, 13.14], [-7.75, -2.64, 13.77], [-2.57, -6.29, 14.35], [-7.66, -4.15, 15.56], [-2.73, -7.96, 15.94], [-2.45, -5.33, 16.53], [-7.87, -1.88, 17.28], [-4.7, -0.45, 28.97], [-7.27, 0.44, 28.93], [-5.56, 1.33, 26.98], [-6.42, -1.33, 26.98], [-4.7, -0.44, 24.94], [-7.27, 0.44, 24.96], [-5.56, 1.33, 22.95], [-6.41, -1.34, 22.92], [-4.65, -0.43, 20.97], [-7.22, 0.44, 20.91], [-5.44, 1.47, 18.68], [-6.26, -1.27, 18.97], [-6.41, -5.76, 28.97], [-8.99, -4.87, 28.93], [-7.27, -3.99, 26.98], [-8.13, -6.64, 26.98], [-6.41, -5.76, 24.94], [-8.99, -4.87, 24.96], [-7.27, -3.98, 22.95], [-8.14, -6.63, 22.92], [-6.4, -5.71, 20.93], [-9.01, -4.75, 20.95], [-7.25, -3.94, 18.59], [-8.2, -6.45, 19.13], [-8.13, -2.22, 28.97], [-3.85, -6.65, 28.93], [-2.13, -5.76, 26.98], [-2.99, -8.42, 26.98], [-8.13, -2.22, 24.94], [-3.85, -6.64, 24.96], [-2.12, -5.78, 22.91], [-3.0, -8.39, 22.96], [-8.12, -2.26, 20.91], [-3.89, -6.7, 20.88], [-2.13, -5.81, 19.03], [-3.0, -8.5, 18.71], [-2.99, -3.99, 28.97], [-5.56, -3.1, 28.93], [-3.85, -2.22, 26.98], [-4.7, -4.87, 26.98], [-2.99, -3.99, 24.94], [-5.56, -3.1, 24.96], [-3.85, -2.23, 22.94], [-4.7, -4.89, 22.93], [-2.96, -4.03, 21.03], [-5.55, -3.12, 20.89], [-3.7, -2.4, 18.96], [-4.71, -4.86, 18.88], [-6.41, 3.1, 28.97], [-2.14, -1.33, 28.93], [-0.42, -0.44, 26.98], [-1.28, -3.1, 26.98], [-6.41, 3.1, 24.94], [-2.13, -1.33, 24.96], [-0.42, -0.44, 22.93], [-1.27, -3.11, 22.95], [-6.45, 3.06, 20.91], [-2.13, -1.38, 20.94], [-0.45, -0.4, 19.01], [-1.2, -3.32, 18.76], [-4.7, -9.3, 28.97], [-3.85, 2.21, 28.93], [-5.56, -7.53, 26.98], [-2.99, 0.44, 26.98], [-4.7, -9.3, 24.94], [-3.85, 2.22, 24.96], [-5.58, -7.53, 22.94], [-2.99, 0.43, 22.95], [-4.73, -9.28, 20.98], [-3.88, 2.22, 20.95], [-5.72, -7.62, 18.87], [-3.01, 0.43, 18.98]], "largest_force_eV_per_A": 0.015}, "run_times": ["structure search with the learned potential PET-MAD and D3 (152 atoms): 268 s on 16 vCPUs (AMD EPYC).", "r²SCAN+rVV10 relaxation of a slab in our DFT code, 5 runs (72 to 152 atoms): 60 to 733 s each on 16 vCPUs (Intel Xeon).", "r²SCAN+rVV10 single point of a slab in our DFT code, 2 runs (152 atoms): 297 to 315 s each on 60 vCPUs (Intel Xeon).", "r²SCAN+rVV10 single point of a slab in our DFT code, 3 runs (72 to 80 atoms): 36 to 498 s each on 16 vCPUs (AMD EPYC, Intel Xeon)."]}